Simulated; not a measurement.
{"formula": "K3Np2O5F2", "space_group": "Cmcm", "property": "Mössbauer parameters", "of": {"nucleus": "237Np"}, "method": {"name": "r²SCAN", "program": "dft", "known_error": "In our tests its isomer shifts missed 6 measured ones by 6 mm/s on average, of a range of 92."}, "notes": ["The parameters are for atoms at rest. They are calculated with harder PAW data than usual. Velocities are for the γ ray of 59.54 keV. They are calculated without the U, on the structure and in the magnetic order that r²SCAN+U gave. The coupling is eQVzz, for the ground level's tabulated quadrupole moment Q of +3886 mb (Stone, IAEA, INDC(NDS)-0833, 2021). A site's number counts its element's sites in the structure's order.", "The isomer shift is against NpAl₂, from the density at the nucleus by a straight line that is fitted to the measured shifts of 6 sites. So few sites, of which only one is in a metal, make the known error itself unsure. The one of Np(VI) was missed by 16 mm/s when it was left out of the fit. We haven't compared this nucleus's calculated couplings with measured ones.", "Spin–orbit coupling is left out, which can move the gradients at and beside Np. In our tests it moved some heavy elements' by next to nothing, and Bi's in Bi₂Se₃ by over half.", "The gradients are those of the magnetic state, whose order, uneven filling of the orbitals or slight distortion can give a site a gradient or an asymmetry that the structure's symmetry forbids.", "The remaining notes are on the crystal's structure and ground state.", "The ground state's moments on neptunium are the spins alone, without the orbital moments that spin–orbit coupling brings. The real moments on neptunium, and their order, may be quite different, or they may vanish.", "With spin–orbit coupling a gap in r²SCAN+U is usually too narrow, so it needn't be nearer the real one than the gap without.", "r²SCAN+U can choose the wrong magnetic order, or give one to a crystal that really has none.", "With a U, an order of the f orbitals can distort a crystal far more than it really does."], "caution": "The crystal's structure or ground state is in some doubt; see the notes after the results.", "structure": {"cell": {"a": 6.073, "b": 22.672, "c": 6.106}, "sites": [["K", "4c", 0, 0.0626, 0.25], ["K", "4c", 0, 0.2504, 0.25], ["K", "4c", 0, 0.4369, 0.25], ["Np", "4c", 0, 0.6539, 0.25], ["Np", "4c", 0, 0.845, 0.25], ["O", "4c", 0, 0.7503, 0.25], ["O", "16h", 0.2411, 0.3506, 0.507], ["F", "4c", 0, 0.5505, 0.25], ["F", "4c", 0, 0.9478, 0.25]], "relaxed_in": "r²SCAN+U (U = 1 eV on Np)", "starting_structure": "a calculated one from the Alexandria database"}, "values": {"sites": {"Np1": {"isomer_shift_mm_per_s": -36, "quadrupole_coupling_mm_per_s": null}, "Np2": {"isomer_shift_mm_per_s": -9, "quadrupole_coupling_mm_per_s": null}}, "mean_isomer_shift_mm_per_s": -23}, "ground_state": {"method": "r²SCAN+U", "program": "dft", "energy_above_hull_meV_per_atom": 70, "magnetic_order": "ferrimagnetic"}, "notes_on_the_results": {"notes": ["At Np1 the calculation gives a quadrupole coupling eQVzz of +27.87 mm/s, from Vzz = +14.2 along b (towards a neighbouring O) and η = 0.79, with Vzz in 10²¹ V/m².", "At Np2 the calculation gives a quadrupole coupling eQVzz of +17.67 mm/s, from Vzz = +9.03 along b (along its bonds to F and O) and η = 0.28, with Vzz in 10²¹ V/m².", "No quadrupole coupling is given as a value, since the f shell may be partly filled, and this calculation can't be relied on for which of its orbitals are filled.", "No hyperfine field is given, since at Np it usually comes mostly from the 5f electrons' orbital moment, which needs spin–orbit coupling.", "The remaining notes are on the crystal's structure and ground state.", "The crystal's relaxation began in space group I4/mmm with 12 atoms in the primitive cell, and didn't keep that symmetry.", "The electrons with a U may settle in several states, and this is the lowest that a search found in this cell."]}, "run_times": {"this_property": ["r²SCAN single point (24 atoms, 20 k-points, spin-polarised): 2.9 min on 4 vCPUs (Intel Xeon).", "r²SCAN single point (24 atoms, 100 k-points, spin-polarised): 2.2 min on 16 vCPUs (Intel Xeon).", "r²SCAN single point with electric field gradients (24 atoms, 100 k-points, spin-polarised, 800 eV cutoff): 3.4 min on 16 vCPUs (Intel Xeon).", "Together these used 1.7 vCPU-hours."]}}